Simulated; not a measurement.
{"formula": "Al5C3N", "space_group": "P6_3mc", "property": "point defect", "of": {"defect": "interstitial C"}, "method": {"name": "r²SCAN supercell at one k-point, searched from several starting structures in PBEsol, corrected for its size, and set against HSE06's band edges", "program": "VASP 6.6.1, with our DFT code for the band edges and the permittivity, and pydefect 0.10.1 for the correction", "known_error": "This sort of defect wasn't checked systematically, but donors' levels deeper than 0.1 eV were 0.4 eV from measured ones on average, and anion vacancies' 0.6 eV; formation energies were 0.5 eV off for Schottky and Frenkel pairs, nearly all in halides, and a like calculation of neutral oxygen vacancies was 0.8 eV off."}, "notes": ["Charges from +4 to −2 were calculated, in a supercell of 126 atoms whose images lie 8.7 Å apart. There, at one mean-value k-point, away from Γ, VASP relaxed 39 defect structures with PBEsol, and then, with r²SCAN, the best at each charge that the defect held. A relaxation stops, often at its first step in the second functional, once it is predicted to gain under 4 meV more in the first or 8 meV in the second, and that gain is counted. One that runs out of steps may have up to 50 meV left. The size correction (after Kumagai and Oba) uses a static permittivity of 13.8 to 14.4 by axis.", "Each charge's spin was chosen in PBEsol, at a k-point that splits degenerate levels, so a higher one may be the true one. Only its likeliest places were calculated, so a lower one may have been missed. Only the nearest neighbours are listed, so longer bonds may be left out.", "The remaining notes are on the crystal's structure and ground state.", "A real form can lie above another if it is made at high pressure or temperature. DFT can also misrank two forms, as r²SCAN puts rutile above anatase, and hcp Co above bcc.", "The gap in r²SCAN is typically 20 to 30% too narrow, by our tests."], "caution": "Some of these results are doubtful; see the notes after them.", "values": {"stable_charges": null, "transition_levels": null, "formation_energy_with_fermi_level_at_valence_band_top_eV": null, "formation_energy_with_fermi_level_in_mid_gap_eV": null}, "structure": {"cell": {"a": 3.289, "c": 21.682}, "sites": [["Al", "2a", 0, 0, 0], ["Al", "2a", 0, 0, 0.1883], ["Al", "2b", "1/3", "2/3", 0.0846], ["Al", "2b", "1/3", "2/3", 0.3028], ["Al", "2b", "1/3", "2/3", 0.8946], ["C", "2a", 0, 0, 0.0985], ["C", "2a", 0, 0, 0.3455], ["C", "2b", "1/3", "2/3", 0.9817], ["N", "2b", "1/3", "2/3", 0.218]], "relaxed_in": "r²SCAN", "starting_structure": "a measured one from the Crystallography Open Database"}, "ground_state": {"method": "r²SCAN", "program": "our DFT code", "energy_above_hull_meV_per_atom": 55, "magnetic_order": "none"}, "notes_on_the_results": {"notes": ["The band edges are HSE06's, by our DFT code, 1.6 eV apart. Aligned by the mean electrostatic potential, HSE06's valence-band top lies 0.52 eV below r²SCAN's, and its conduction-band bottom 0.04 eV below r²SCAN's, whose gap is 1.14 eV with the supercell's settings. Unless it is said below, a deep level stays put while those edges move, so its depth changes by that edge's shift.", "The defect's levels aren't settled, since at a charge of +4 a run didn't finish or didn't settle.", "The study goes on without counting those runs of the defect, so none of the numbers below is settled. That leaves no calculated state at a charge of +4, though one there may be stable. It may lie far lower, so any formation energy below may be far too high, and any charge beyond those that were calculated is a guess. As the Fermi level rises through the gap, the defect's charge goes from +3 to +2, then −2. (+3/+2) lies 0.35 eV above the valence-band top and 1.28 eV below the conduction-band bottom. (+2/−2) lies 0.61 eV above the valence-band top and 1.02 eV below the conduction-band bottom. It takes more than one electron at once (negative U), and there the charge +1 lies 0.92 eV higher by a hydrogen-like estimate, 0 lies 0.80 eV higher and −1 lies 0.20 eV higher with its hole self-trapped (and its self-interaction taken out).", "At a charge of +2, it has 3 C at 1.67 to 1.72 Å. At a charge of +3, with one unpaired electron and 60% of the atoms' spin on one C, it has 3 C at 1.56 to 1.59 Å. At a charge of −2, it has 1 C at 1.59 Å and 3 Al at 1.93 Å.", "Formation energy, not settled: 3.62 eV with the Fermi level in mid-gap (2.46 eV at the valence-band top and 1.99 eV at the conduction-band bottom), under the conditions of growth that favour the defect most, with a chemical potential, counted from the element at 0 K, of 0.00 eV for C, in equilibrium with elemental C. Under the conditions that favour it least, it costs 0.51 eV more. These energies put the crystal 55 meV per atom above its competing phases of other formulas, so it is taken as level with them, which narrows the chemical potentials' range or fixes them.", "At a charge of −1 the defect can capture an electron from the conduction-band bottom, which frees 1.22 eV. Its luminescence isn't settled, since its levels aren't, so these numbers are only for information. The atoms then move, by 1.5 amu^½ Å in mass-weighted distance, and give 0.58 eV to phonons, so the emission peaks at 0.65 eV. Of that relaxation, 0.12 eV is the correction for the cell's size, mostly for the ions' polarisation beyond it. The motion and its forces are only those within the cell. By the forces that set off that motion, the phonons' mean energy is 84 meV, and so the Huang–Rhys factor is 6.8. That makes the band 0.52 eV wide at half its height in the cold, and 0.54 eV at 300 K. The two states' parabolas cross 0.18 eV up, which is the classical barrier to capture without light. Any error in HSE06's gap passes into these energies. This capture is at the level (−1/−2), 0.40 eV above the valence-band top and 1.22 eV below the conduction-band bottom. That isn't among the levels above, since the state at a charge of −1 misses being stable by 0.20 eV where it comes nearest. In that state the hole traps itself. 25% of its orbital is on one C, with 32% in all on two more C, 6% on one Al and 6% on one N, up to 4.3 Å away. The first C's bond to C, of 1.59 Å, shortens by 0.09 Å.", "At a charge of +4 at least one starting structure didn't settle, or rearranged the whole cell, and is left out.", "The remaining notes are on the crystal's structure and ground state.", "Another structure of this formula, one from the Materials Project in space group P6_3/mmc, lies 9 meV per atom below the crystal."]}, "run_times": {"this_property": ["Our DFT code, r²SCAN single point (18 atoms, 98 k-points): 10 s on 4 vCPUs (AMD EPYC).", "Our DFT code, HSE06 single point (18 atoms, 128 k-points): 36 s on 16 vCPUs (AMD EPYC).", "Our DFT code, r²SCAN single point with band energies (18 atoms, 162 k-points, bands at 4 k-points): 32 s on 4 vCPUs (Intel Xeon).", "Our DFT code, r²SCAN DFPT Γ-point phonons, permittivity and Born charges with their ground state (18 atoms, 128 k-points, further k-points of its own for the field's response): 39 s on 16 vCPUs (AMD EPYC).", "pydefect, finite-size charge corrections, 38 runs: 2 to 7 s each on 4 vCPUs, summing to 1.9 min.", "Its runs, timed or not, include those on the perfect crystal, and any on an element, but not those behind its hull of competing phases."]}}